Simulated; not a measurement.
{"formula": "Sr3B6O11F2", "space_group": "P2_1", "property": "point defect", "of": {"defect": "Si on B's site", "site": ["B", "2a", 0.1044, 0.8607, 0.9369]}, "method": {"name": "HSE06 supercell at one k-point, with the atoms held where r²SCAN left them after a search in PBEsol, and corrected for its size", "program": "VASP 6.6.1, with our DFT code for the band gap and the permittivities, and pydefect 0.10.1 for the correction"}, "notes": ["Only the nearest neighbours are listed, so longer bonds may be left out.", "The remaining notes are on the crystal's structure and ground state.", "The gap in r²SCAN is typically 20 to 30% too narrow, by our tests."], "caution": "Some of these results are doubtful; see the notes after them.", "values": {"host_band_gap_eV": 7.24, "stable_charges": [1, -1], "transition_levels": [{"charges": "+1/-1", "above_valence_band_eV": 5.13, "below_conduction_band_eV": 2.12}]}, "structure": {"cell": {"a": 6.386, "b": 8.251, "c": 9.391, "beta": 101.55}, "sites": [["Sr", "2a", 0.0192, 0, 0.2369], ["Sr", "2a", 0.4354, 0.6391, 0.4683], ["Sr", "2a", 0.4536, 0.1555, 0.9474], ["B", "2a", 0.0094, 0.3154, 0.4439], ["B", "2a", 0.0698, 0.6382, 0.1436], ["B", "2a", 0.1044, 0.8607, 0.9369], ["B", "2a", 0.1078, 0.0988, 0.6272], ["B", "2a", 0.27, 0.3782, 0.2101], ["B", "2a", 0.3289, 0.8543, 0.7334], ["O", "2a", 0.0135, 0.1935, 0.7277], ["O", "2a", 0.0518, 0.4772, 0.4487], ["O", "2a", 0.0779, 0.0367, 0.9571], ["O", "2a", 0.0881, 0.292, 0.1628], ["O", "2a", 0.136, 0.7843, 0.079], ["O", "2a", 0.1622, 0.2111, 0.5148], ["O", "2a", 0.1809, 0.7518, 0.6281], ["O", "2a", 0.2726, 0.5435, 0.2003], ["O", "2a", 0.2959, 0.8265, 0.8785], ["O", "2a", 0.3075, 0.0237, 0.692], ["O", "2a", 0.4518, 0.295, 0.2727], ["F", "2a", 0.3357, 0.4404, 0.9021], ["F", "2a", 0.3722, 0.9209, 0.3884]], "relaxed_in": "r²SCAN", "starting_structure": "a measured one from the Crystallography Open Database"}, "ground_state": {"method": "r²SCAN", "program": "our DFT code", "energy_above_hull_meV_per_atom": 0, "magnetic_order": "none"}, "notes_on_the_results": {"notes": ["Charges from +1 to −1 were calculated, in a supercell of 88 atoms whose images lie 10.2 Å apart. There, at one mean-value k-point, away from Γ, VASP relaxed eleven defect structures with PBEsol, and then, with r²SCAN, the best at each charge that the defect held. A relaxation stops, often at its first step in the second functional, once it is predicted to gain under 4 meV more in the first or 8 meV in the second, and that gain is counted. One that runs out of steps may have up to 50 meV left. The size correction (after Kumagai and Oba) uses a static permittivity of 7.3 to 8.6 by axis. Of three sites it is on the one that is lowest at a charge of +1, by 0.59 and 0.95 eV in PBEsol. Its other charges were started only there, and on another site its levels may differ. Of the six sites that B has, only three were calculated.", "VASP then ran HSE06 on three of the defect's structures and on the perfect cell, with the atoms held. Those are the states that were stable in r²SCAN or might become so, and the hybrid hasn't tested any other charge. The valence-band top is the perfect cell's highest level, moved by r²SCAN's step from its k-point to the true top, and the gap of 7.2 eV is HSE06's by our DFT code.", "As the Fermi level rises through the gap, the defect's charge goes from +1 to −1. (+1/−1) lies 5.13 eV above the valence-band top and 2.12 eV below the conduction-band bottom. It takes more than one electron at once (negative U), and there the charge 0 lies 0.76 eV higher.", "Counting from the valence-band top, the study from r²SCAN's energies, in the same gap, has (+1/−1) at 5.09 eV.", "At a charge of +1, it has 4 O at 1.59 to 1.64 Å, where B had 4 O at 1.45 to 1.50 Å. At a charge of −1, it has 4 O at 1.62 Å, where B had 4 O at 1.45 to 1.50 Å.", "HSE06 often makes so wide a gap too narrow, by a few tenths of an eV or, in the widest, by over 2 eV, so levels may lie further from one edge or both than is given, and one just inside the true gap may be missed."], "on_the_method": {"known_error": "Twenty donors' levels were 0.13 eV from measured ones on average, but the eight deeper than 0.1 eV were 0.3 off and the worst 1.2."}}, "run_times": {"this_property": ["Our DFT code, r²SCAN single point (44 atoms, 24 k-points): 37 s on 4 vCPUs (Intel Xeon 6975P-C).", "Our DFT code, HSE06 single point (44 atoms, 12 k-points): 64 s on 16 vCPUs (AMD EPYC).", "Our DFT code, r²SCAN single point with band energies (44 atoms, 36 k-points, bands at 4 k-points): 10 s on 16 vCPUs (AMD EPYC).", "Our DFT code, r²SCAN DFPT Γ-point phonons, permittivity and Born charges with their ground state (44 atoms, 24 k-points, further k-points of its own for the field's response): 3.6 min on 16 vCPUs (AMD EPYC).", "pydefect, finite-size charge corrections, 12 runs: 2 to 3 s each on 4 vCPUs, summing to 27 s.", "Its runs, timed or not, include those on the perfect crystal, and the semilocal search for the defect's structures."]}}